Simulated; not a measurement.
{"formula": "GdNiGe2", "space_group": "Cmcm", "property": "Mössbauer parameters", "of": {"nucleus": "155Gd"}, "method": {"name": "r²SCAN", "program": "dft", "known_error": "In our tests its isomer shifts missed 17 measured ones by 0.02 mm/s on average, of a range of 0.7."}, "notes": ["The parameters are for atoms at rest. Velocities are for the γ ray of 86.5 keV. The coupling is eQVzz, for the ground level's tabulated quadrupole moment Q of +1270 mb (Stone, IAEA, INDC(NDS)-0833, 2021).", "The isomer shift is against a source in SmPd₃, from the density at the nucleus by a straight line that is fitted to the measured shifts of 17 sites. Thirteen of those sites are in closely related silicides, and none is in an oxide. In our tests on three metals, Vzz was 0.4 to 1.6 times the measured one.", "Spin–orbit coupling is left out, which can move the gradients at and beside Gd. In our tests it moved some heavy elements' by next to nothing, and Bi's in Bi₂Se₃ by over half.", "The gradients are those of the magnetic state, whose order, uneven filling of the orbitals or slight distortion can give a site a gradient or an asymmetry that the structure's symmetry forbids.", "The remaining notes are on the crystal's structure and ground state.", "r²SCAN can choose the wrong magnetic order in a metal."], "caution": "The crystal's structure or ground state is in some doubt; see the notes after the results.", "values": {"sites": {"Gd": {"isomer_shift_mm_per_s": 0.64, "quadrupole_coupling_mm_per_s": 2.27, "Vzz_1e21_V_per_m2": 5.17, "asymmetry": 0.43, "Vzz_axis": "along b"}}}, "structure": {"cell": {"a": 4.134, "b": 16.656, "c": 4.143}, "sites": [["Gd", "4c", 0, 0.1085, 0.25], ["Ni", "4c", 0, 0.32, 0.25], ["Ge", "4c", 0, 0.4579, 0.25], ["Ge", "4c", 0, 0.7493, 0.25]], "relaxed_in": "r²SCAN", "starting_structure": "a calculated one from the Open Quantum Materials Database"}, "ground_state": {"method": "r²SCAN", "program": "dft", "energy_above_hull_meV_per_atom": 0, "magnetic_order": "antiferromagnetic"}, "notes_on_the_results": {"notes": ["No hyperfine field is given, since in our tests at Eu and Gd its contact part was 3 to 8 times the whole measured field.", "The remaining notes are on the crystal's structure and ground state.", "Learned potentials relaxed some other structures of this formula and put them higher, and DFT didn't calculate them, so one may still be lower."]}, "run_times": {"this_property": ["r²SCAN single point with electric field gradients, 2 runs (8 atoms, spin-polarised): 84 s (1,296 k-points) and 1.9 min (2,750 k-points) on 16 vCPUs (AMD EPYC)."]}}